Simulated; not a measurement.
{"property": "adsorption energy", "adsorbate": "CH4", "adsorbate_name": "methane", "adsorbate_formula": "CH4", "surface": "a free monolayer of h-BN", "series": ["Adsorption of the hydrides of C, N, O and F on a free monolayer of h-BN, changing the element", "Adsorption of the fluoromethanes on a free monolayer of h-BN, changing the number of F", "Adsorption of compounds of C on a free monolayer of h-BN, changing the ligands", "Adsorption of CH4 on layered materials, changing the material"], "definition": "The energy of the slab with one adsorbate, less those of the relaxed clean slab and the free adsorbate, so that a negative one means binding. It has no zero-point, thermal or spin–orbit term.", "method": "Plane-wave PAW DFT, with a dipole correction and Gaussian smearing of 0.01 eV, extrapolated to none. r²SCAN+rVV10 relaxed the slabs at a cutoff of 570 eV with the Γ point. rev-vdW-DF2, RPBE-D3, HSE06-D3 and ωB97M-V are self-consistent single points on those structures, at 510 eV (570 for ωB97M-V). D3 is the dftd3 library's, with zero damping for RPBE and Becke–Johnson damping for HSE06. The free adsorbate is in a box, at Γ. The DFT code's cutoffs are the middle of a smooth edge, and its single points have its search for lower electronic states. The slab's runs have no spin, and that with the adsorbate was tested for a magnetic state.", "slab": "The sheet has the bulk crystal's lattice, and one atom is held so that it can't drift. Its cell has 25 B and 25 N, and one adsorbate on one side, which is 0.74 per nm².", "search": "The learned potential PET-MAD with D3 proposed poses from 80 starts and 48 further moves. DFT took a few steps in 10 trials, and went on to relax 4. The search was for the whole molecule, and didn't look for its reactions, whose products may lie much lower. Starts were put in contact, so a barrier may lie between the gas and a structure here.", "known_errors": "Against 9 measured energies of hydrocarbons, N₂ and CO on graphite or graphene, r²SCAN+rVV10 passed our check. It missed them by 0.01 eV on average (3% of their mean), and changes between like cases by 0.02 eV (7%). The other methods' errors in the energies were 6% in rev-vdW-DF2 and 6% in RPBE-D3. No other layered crystal was checked, so this case counts as unchecked. In 76 adsorptions of molecules on silicon and, less often, its oxide and nitride, mostly weak ones, the mean differences from our values corrected to CCSD(T) were 8% (0.05 eV) for r²SCAN+rVV10, 10% for rev-vdW-DF2, 12% for ωB97M-V, 15% for RPBE-D3 and 17% for HSE06-D3. In 70 random cases, two searches that were at least as thorough as this one differed by over 0.05 eV in five (by up to 1.2 eV, or about 50%), and in a sixth only one of them found a minimum with the molecule whole. So a lower structure is missed in a few per cent or more. In 25 cases, 1.3 to 2 times the area moved the energy by 0.02 eV on average (1%), and 0.19 at most. In 27 cases on nine crystalline faces, a slab half as thick again moved it by 0.01 eV on average (1%) and 0.08 at most, but on rutile TiO₂(110) the thickness moved it by up to 0.3 eV (12%).", "adsorption_energy_eV": {"r²SCAN+rVV10": -0.13, "rev-vdW-DF2": -0.12, "RPBE-D3": -0.13, "HSE06-D3": -0.13, "ωB97M-V": -0.15}, "agreement": "The 5 functionals agree on the sign. They span 0.03 eV, or 23% of r²SCAN+rVV10's value.", "in_r²SCAN+rVV10": {"geometry": {"about": "A bond here is a distance within 0.4 Å of the sum of two covalent radii, or 0.3 Å with H.", "binding": "No atom of it is within bonding distance of the surface, and it has no ordinary hydrogen bond.", "pair_that_comes_nearest_to_a_bond_ang": {"adsorbate C to surface N": 3.35}, "height_of_its_lowest_C_over_the_outermost_B_and_N_ang": 3.3, "its_most_changed_bonds_free_and_adsorbed_ang": {"C–H": [[1.087, 1.089], [1.087, 1.088], [1.088, 1.089], [1.088, 1.089]]}, "largest_move_in_the_slab_but_for_H_ang": {"N": 0.07}, "shortest_distance_to_its_periodic_images_ang": 10.73}, "parts_of_the_energy_eV": {"straining_the_slab": 0.0, "straining_the_adsorbate": 0.0, "joining_the_two_in_those_shapes": -0.13}, "rVV10's_term_within_the_whole_eV": -0.08, "bader_charges_e": {"net_on_the_adsorbate's_atoms": 0.0}, "dipole_of_the_free_adsorbate_debye": 0.0, "shift_of_the_vacuum_level_on_adsorption_eV": -0.01, "vibrations": {"about": "Harmonic and unscaled. The slab is fixed. Modes against the surface are rough, and those under 100 cm⁻¹ aren't listed.", "free_per_cm": [3151, 3149, 3149, 3031, 1561, 1561, 1326, 1325, 1325], "adsorbed_per_cm": [3146, 3139, 3138, 3021, 1554, 1554, 1322, 1322, 1320, 140, 137], "change_of_zero_point_energy_on_adsorption_eV": 0.02}, "structure": {"about": "In Å, from the slab's nearest atom, with z along the outward normal.", "cell_ang": [[12.503, 0.0, 0.0], [-6.251, 10.828, 0.0], [0.0, 0.0, 17.0]], "adsorbate": ["C 0.12 0.05 3.34", "H 0.16 0.06 4.43", "H 1.01 -0.46 2.96", "H 0.10 1.07 2.96", "H -0.77 -0.48 3.01"], "nearest_atoms_of_the_slab": ["N 0.00 0.00 0.00", "B 1.25 0.72 0.02", "B 0.00 -1.44 0.02", "B -1.25 0.72 0.02", "N 2.50 0.00 0.03", "N 1.25 2.17 0.03", "N 1.25 -2.16 0.04", "N -1.25 2.17 0.04", "B 2.50 -1.44 0.04", "B 0.00 2.89 0.04", "N -1.25 -2.16 0.04", "N -2.50 0.00 0.04", "B -2.50 -1.44 0.04"]}}, "orbital_levels_from_the_vacuum_eV": {"about": "A thin slab's edges differ from a thick crystal's, and may be those of either face. An empty level within 1.2 eV of the vacuum is left out.", "r²SCAN+rVV10": {"clean_slab_over_the_whole_zone": {"highest_filled": -6.03}, "free_adsorbate": {"highest_filled": -9.78}, "clean_slab_on_the_mesh": {"highest_filled": -6.44}, "with_the_adsorbate_on_the_mesh": {"highest_filled": -6.43, "shares_of_those_on_the_adsorbate": [0.0]}}, "HSE06": {"clean_slab_over_the_whole_zone": {"highest_filled": -6.57}, "free_adsorbate": {"highest_filled": -10.58}, "clean_slab_on_the_mesh": {"highest_filled": -7.0}, "with_the_adsorbate_on_the_mesh": {"highest_filled": -7.0, "shares_of_those_on_the_adsorbate": [0.0]}}}, "runs_below": "They are those on the slab with its adsorbate, and any that ran out of memory. The references' had like inputs, and are left out with their warnings. The first steps were stopped after six on purpose, which the DFT code can call a failure.", "run_times": ["search for poses with the learned potential PET-MAD-S 1.6.0 and D3 (55 atoms): 448 s on 16 vCPUs (Intel Xeon).", "r²SCAN+rVV10 first steps from several poses in the DFT code, 3 runs (55 atoms): 176 to 350 s each on 8 vCPUs (AMD EPYC, Intel Xeon).", "r²SCAN+rVV10 relaxation, 4 runs (55 atoms): 16 to 26 s each on 8 vCPUs (AMD EPYC).", "r²SCAN+rVV10 forces at displaced structures, for vibrations, in the DFT code (55 atoms): 506 s on 8 vCPUs (AMD EPYC).", "r²SCAN+rVV10 single point, 2 runs (55 atoms): 49 to 95 s each on 8 vCPUs (AMD EPYC).", "rev-vdW-DF2 and RPBE single points (55 atoms): 20 s on 8 vCPUs (AMD EPYC).", "HSE06 single point (55 atoms): 12 s on one H200.", "ωB97M-V single point (55 atoms): 12 s on one H200."]}